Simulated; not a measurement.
{"formula": "ScCo2Si2", "space_group": "I4/mmm", "property": "phonon spectrum", "method": {"name": "harmonic phonons by finite displacements in r²SCAN", "program": "The DFT code for the forces and phonopy 4.13 for the interpolation, with our own scripts for the force constants and sums", "known_error": "In our tests on crystals that r²SCAN makes metals without moments, the entropy at 298 K was typically 2% from the measured one and at worst 13% too low (13 crystals), the highest optical frequency at Γ, without any longitudinal shift, typically 4% and at worst 14% (14), and the zone's boundary wasn't tested."}, "notes": ["The force constants are from frozen waves at 10 distinct wavevectors, on a superlattice that is at least 10 Å across.", "The electrons are smeared by 0.15 eV, which weakens any anomaly that comes from the Fermi surface.", "The sums over the modes are given whether or not the crystal survives to each temperature, and leave out anharmonicity, thermal expansion and the electrons' part.", "The k-points can move a metal's low modes far: in our tests a denser mesh raised one by half in one metal, and made a large imaginary one real in another.", "An instability that the Fermi surface causes between the calculated wavevectors could be missed, as could a weak one to a uniform strain.", "The Debye temperature is that of a Debye spectrum with the same mean frequency, and can lie far from the usual one, which rests on the sound waves.", "The dispersion's lines are in the reciprocal axes of the conventional cell, and run from Γ up to the wave that doubles the primitive cell. A point with * is interpolated, which is least sure for the lowest branches, and can make a real mode imaginary.", "Wavevectors q are in the reciprocal axes of the conventional cell."], "structure": {"cell": {"a": 3.747, "c": 9.54}, "sites": [["Sc", "2a", 0, 0, 0], ["Co", "4d", 0, 0.5, 0.25], ["Si", "4e", 0, 0, 0.3752]], "relaxed_in": "r²SCAN", "starting_structure": "a calculated one from the Materials Project"}, "values": {"has_imaginary_modes": false, "highest_frequency_cm-1": 490, "optical_frequencies_at_gamma_cm-1": [195, 196, 196, 239, 248, 248, 389, 415, 415, 423, 423, 490], "frequencies_at_zone_boundary_cm-1": {"q = (0, 0, 1)": [119, 119, 161, 169, 169, 194, 240, 240, 244, 371, 407, 407, 425, 425, 446], "q = (1/2, 1/2, 0)": [140, 159, 174, 181, 194, 199, 257, 257, 264, 398, 404, 405, 409, 410, 468], "q = (1/2, 0, 1/2)": [142, 153, 184, 194, 200, 210, 212, 251, 273, 379, 401, 405, 412, 414, 465]}, "dispersion_cm-1": {"(ζ, 0, 0)": {"ζ = 0": [0, 0, 0, 194, 196, 196, 239, 248, 248, 389, 415, 415, 423, 423, 490], "ζ = 1/4*": [96, 99, 147, 177, 205, 206, 236, 237, 265, 385, 411, 413, 417, 420, 474], "ζ = 1/2": [144, 174, 175, 180, 199, 208, 211, 255, 273, 384, 398, 405, 412, 414, 465], "ζ = 3/4*": [133, 147, 154, 184, 188, 205, 228, 236, 266, 365, 410, 411, 412, 419, 456], "ζ = 1": [119, 119, 161, 169, 169, 194, 240, 240, 244, 371, 407, 407, 425, 425, 446]}, "(ζ, ζ, 0)": {"ζ = 0": [0, 0, 0, 194, 196, 196, 239, 248, 248, 389, 415, 415, 423, 423, 490], "ζ = 1/8*": [61, 68, 115, 184, 199, 204, 236, 248, 256, 385, 414, 415, 418, 424, 480], "ζ = 1/4": [111, 125, 171, 203, 203, 207, 233, 234, 268, 384, 407, 412, 413, 422, 465], "ζ = 3/8*": [136, 152, 177, 188, 198, 209, 247, 251, 264, 390, 407, 408, 409, 413, 465], "ζ = 1/2": [140, 159, 174, 181, 194, 199, 257, 257, 264, 398, 404, 405, 409, 410, 468]}, "(0, 0, ζ)": {"ζ = 0": [0, 0, 0, 194, 196, 196, 239, 248, 248, 389, 415, 415, 423, 423, 490], "ζ = 1/4*": [39, 39, 65, 193, 194, 194, 240, 249, 249, 387, 414, 414, 424, 424, 485], "ζ = 1/2": [75, 75, 123, 187, 187, 189, 242, 248, 248, 381, 411, 411, 425, 425, 472], "ζ = 3/4*": [104, 104, 158, 176, 176, 186, 243, 243, 243, 374, 409, 409, 425, 425, 455], "ζ = 1": [119, 119, 161, 169, 169, 194, 240, 240, 244, 371, 407, 407, 425, 425, 446]}}, "density_of_states": {"bin_width_cm-1": 25, "percent_of_modes": [0, 0, 0, 1, 2, 6, 10, 12, 10, 9, 9, 0, 0, 0, 1, 6, 26, 0, 6, 0]}, "mean_frequency_cm-1": 284, "mean_frequency_by_element_cm-1": {"Sc": 185, "Co": 251, "Si": 366}, "debye_temperature_of_the_mean_frequency_K": 544, "widest_gap_cm-1": 86, "branch_groups": [{"branches": 9, "range_cm-1": [0, 279], "kinetic_energy_percent": {"Co": 52, "Sc": 33, "Si": 15}}, {"branches": 5, "range_cm-1": [365, 425], "kinetic_energy_percent": {"Si": 76, "Co": 23}}, {"branches": 1, "range_cm-1": [446, 490], "kinetic_energy_percent": {"Si": 88, "Co": 12}}], "zero_point_energy_meV_per_atom": 52.7, "vibrational_free_energy_meV_per_atom": {"50 K": 53, "100 K": 51, "200 K": 42, "298 K": 24, "600 K": -70, "1000 K": -253}, "vibrational_entropy_J_per_K_mol_atoms": {"50 K": 0.7, "100 K": 4.4, "200 K": 13.7, "298 K": 21.5, "600 K": 37.4, "1000 K": 49.8}, "isochoric_heat_capacity_J_per_K_mol_atoms": {"50 K": 2.3, "100 K": 9.0, "200 K": 17.6, "298 K": 21.1, "600 K": 23.9, "1000 K": 24.5}, "isochoric_specific_heat_at_298_K_J_per_g_K": 0.481, "mean_on_site_force_constant_N_per_m": {"Sc": 95, "Co": 250, "Si": 238}, "rms_displacement_along_one_axis_at_298_K_Å": {"Sc": 0.076, "Co": 0.06, "Si": 0.063}, "rms_displacement_along_one_axis_at_0_K_Å": {"Sc": 0.046, "Co": 0.037, "Si": 0.044}, "rms_displacement_by_axis_at_298_K_Å": {"Sc": {"c": 0.082, "perpendicular to c": 0.073}, "Co": {"c": 0.066, "perpendicular to c": 0.056}, "Si": {"c": 0.062, "perpendicular to c": 0.064}}}, "ground_state": {"method": "r²SCAN", "program": "dft", "energy_above_hull_meV_per_atom": 0, "magnetic_order": "none"}, "notes_on_the_results": {"notes": ["The zone's boundary is listed only where a wave doubles the cell. The softest mode there has 75% of its kinetic energy on Co and 25% on Si, and moves the atoms mostly perpendicular to c. Co moves furthest."]}, "run_times": {"this_property": ["r²SCAN single point (5 atoms, 2,048 k-points): 15 s on 4 vCPUs (AMD EPYC).", "r²SCAN single point, 35 runs: from 19 s (5 atoms, 2,048 k-points) to 84 s (20 atoms, 512 k-points) on 16 vCPUs (AMD EPYC), summing to 31 min.", "phonopy, phonon spectrum and thermal properties from given force constants (5 atoms): 2 s on 4 vCPUs (AMD EPYC).", "phonopy, phonon density of states from given force constants (5 atoms): 2 s on 4 vCPUs (AMD EPYC).", "phonopy, phonon dispersion from given force constants (5 atoms): 2 s on 4 vCPUs (AMD EPYC).", "Together these used 8.3 vCPU-hours."]}}